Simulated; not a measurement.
{"material": "amorphous HfSiO₄", "defect": "Al in place of Si", "method": "These results are calculated by density functional theory, in the hybrid HSE06 unless a key names another functional. The film is modelled by 6 periodic cells, with no surface, which were chosen from 8 for a low energy, a wide gap and few dangling bonds. First the learned potential PET-MAD-S 1.6 quenched them from the melt at about 70 K/ps, with springs to keep hot anions from pairing. r²SCAN then aged each by keeping whichever of over 100 local disturbances lowered it, and r²SCAN+rVV10 relaxed it to zero stress. Plain r²SCAN then relaxed its atoms once more. Each site is a random Si atom of a cell. The film only relaxes about the defect, and isn't melted or annealed with it, so an impurity that was there during growth may be bonded otherwise. Our plane-wave PAW DFT code relaxed each charge at fixed volume and spin, first in r²SCAN (500 eV) from distorted starts and from the neighbouring charges' structures, and then in HSE06 (450 eV) from the best of those, at Γ. Spin–orbit coupling and zero-point motion are left out. Charged cells have Kumagai and Oba's correction, and vertical levels that of Gake et al., both in our own code, with the film's dielectric constants from perturbation theory in r²SCAN, at Γ in one to three of its cells.", "known_error": "In our tests, mostly on vacancies, H and main-group guests in oxides and nitrides, a site's thermodynamic level in HSE06 moved by 0.05 eV in VASP at the same structures (root mean square), by 0.2 in a cell four times as large, and by 0.2 with 60% more starts, which moved a mean of six sites by 0.1. Most hardly moved, and a few by 1 eV or more. Those starts moved HSE06's vertical levels by 0.4 eV, and formation energies in both HSE06 and r²SCAN by 0.2, apart from two sites in Si₃N₄. Where we compared them, HSE06's gaps of such cells lay from about 1.5 eV under measured ones (SiO₂ and AlN) to about 1 over (Nb₂O₅), so whether a level near an edge is in a real film's gap isn't settled.", "check_against_measurements": "In HSE06, eleven vertical levels in amorphous oxides were 0.9 eV from measured absorption, photoemission and detrapping energies (root mean square), which misses our bar of 0.6, though an absorption also has the attraction that these leave out. The error in a change was 1.2 eV, against 2.1 for predicting none. HSE06's thermodynamic levels in two silicate glasses failed against redox potentials in melts: under 80% of pairs were in order, and changes were worse than predicting none. A melt compensates each charge and these cells don't, and the errors follow the defect's charge, by about 1 eV for each unit.", "definitions": "A level is the Fermi level at which two relaxed charges are equal in energy, whatever barrier lies between them. A vertical level keeps the atoms of its first charge, and has no attraction between electron and hole. Each method's edges are its own highest filled and lowest empty levels of the same cell with nothing added. They can be tail states, and they and the film's own traps can lie on the miscoordinated atoms that a fast quench leaves. U is the level at which a charge gains an electron less that at which it loses one. It is given only at sites where every carrier is on or beside the defect, and the spin on the Al changes in both steps with no bond between anions made or broken, so its mean needn't be the difference of the mean levels. A carrier counts as spread if under about half of it lies in a sphere of 15 atoms' volume. So small a cell can't hold a shallow, hydrogen-like state. A state with no unpaired electron is spin-restricted. Each method has its own state of each charge, which is the lowest that it found, except that one with a spread carrier has to be 0.7 eV lower to count, and one with a carrier trapped elsewhere 0.5 eV. Charges that weren't tried can be lower, as the film itself can trap further carriers. A bond is any contact within 0.45 Å of the covalent radii's sum that no third atom bridges at over 80°. Formation energies have the Fermi level at the method's own valence edge, and exchange atoms with fcc Al and Si. They leave out what the glass itself gained, where undoing the defect shows a gain. If the Al held all the change, its formal valence would be the charge plus 4. An atom's spin or share is that in its Voronoi cell.", "charges_tried": ["0", "−1"], "site": "5 of 6", "place_angstrom": [10.5, 10.73, 8.84], "bonds_of_the_Si_that_was_there_in_r2scan": "O at 1.61, O at 1.61, O at 1.64, O at 1.68 Å", "the_host_cells_atoms_by_number_of_bonds_in_r2scan": {"Hf": {"5": 5, "6": 9, "7": 4}, "O": {"2": 40, "3": 29, "4": 3}, "Si": {"4": 18}}, "structure_before_relaxing_made_from_the_r2scan_host": {"lattice_angstrom": [[11.917, 0.089, -0.048], [0.1, 10.959, -0.023], [-0.044, -0.022, 11.707]], "positions_angstrom": {"Hf1": [8.77, 1.28, 11.3], "Hf2": [3.52, 7.93, 1.06], "Hf3": [5.63, 10.28, 0.23], "Hf4": [7.26, 10.35, 9.0], "Hf5": [11.68, 1.98, 4.82], "Hf6": [3.83, 9.63, 4.35], "Hf7": [6.43, 8.06, 6.2], "Hf8": [4.87, 8.41, 9.19], "Hf9": [7.52, 6.52, 8.94], "Hf10": [10.15, 3.34, 2.2], "Hf11": [7.11, 8.44, 2.9], "Hf12": [7.24, 3.29, 9.19], "Hf13": [11.33, 5.19, 5.19], "Hf14": [0.29, 3.2, 10.49], "Hf15": [1.76, 10.79, 9.39], "Hf16": [8.92, 8.49, 11.28], "Hf17": [0.06, 0.48, 0.44], "Hf18": [10.35, 4.05, 7.98], "O19": [3.36, 3.97, 8.41], "O20": [3.06, 6.53, 9.05], "O21": [10.43, 0.71, 10.25], "O22": [10.52, 1.32, 3.08], "O23": [12.01, 10.23, 8.63], "O24": [5.75, 6.94, 8.07], "O25": [9.33, 9.65, 9.22], "O26": [10.73, 4.71, 10.14], "O27": [1.11, 6.04, 4.98], "O28": [8.04, 8.33, 4.79], "O29": [8.25, 10.84, 2.82], "O30": [1.53, 7.56, 7.08], "O31": [10.36, 8.79, 5.96], "O32": [9.82, 6.41, 4.9], "O33": [5.85, 2.89, 10.71], "O34": [8.52, 4.91, 8.46], "O35": [10.9, 3.3, 6.06], "O36": [6.68, 6.6, 2.67], "O37": [0.69, 7.6, 9.62], "O38": [2.1, 0.93, 7.92], "O39": [6.04, 6.36, 5.38], "O40": [10.88, 8.17, 11.49], "O41": [10.05, 0.55, 7.5], "O42": [5.52, 9.01, 1.8], "O43": [1.62, 1.9, 5.44], "O44": [7.21, 8.32, 9.88], "O45": [6.12, 0.85, 1.35], "O46": [4.07, 4.96, 10.86], "O47": [11.17, 2.48, 0.46], "O48": [8.79, 6.39, 10.75], "O49": [5.72, 9.12, 4.58], "O50": [7.51, 0.25, 7.24], "O51": [1.34, 0.48, 1.91], "O52": [11.59, 3.72, 3.56], "O53": [8.39, 8.41, 1.4], "O54": [8.7, 1.75, 5.4], "O55": [8.72, 2.66, 7.79], "O56": [5.89, 9.38, 7.68], "O57": [8.45, 2.06, 1.49], "O58": [3.17, 10.62, 5.87], "O59": [5.26, 4.59, 3.55], "O60": [1.71, 7.49, 0.34], "O61": [3.64, 10.64, 0.53], "O62": [10.53, 9.63, 3.43], "O63": [11.61, 11.06, 5.31], "O64": [3.98, 2.03, 6.62], "O65": [7.8, 10.4, 11.31], "O66": [11.17, 5.58, 7.12], "O67": [5.84, 3.29, 7.88], "O68": [8.3, 7.44, 7.07], "O69": [1.64, 4.57, 10.28], "O70": [4.63, 8.21, 11.17], "O71": [11.74, 2.81, 8.69], "O72": [3.7, 0.37, 3.22], "O73": [0.91, 9.76, 11.18], "O74": [3.19, 7.84, 5.03], "O75": [5.96, 4.7, 0.99], "O76": [5.39, 10.35, 9.91], "O77": [4.39, 4.5, 6.05], "O78": [10.21, 10.81, 1.0], "O79": [7.63, 1.3, 9.68], "O80": [8.87, 3.71, 3.67], "O81": [2.84, 9.01, 8.9], "O82": [6.82, 2.05, 3.62], "O83": [2.78, 9.19, 2.49], "O84": [6.51, 5.19, 10.09], "O85": [8.66, 3.46, 10.85], "O86": [9.91, 4.9, 1.0], "O87": [6.94, 3.88, 5.46], "O88": [0.75, 8.63, 4.77], "O89": [1.23, 1.33, 10.74], "O90": [4.13, 6.35, 1.94], "Si91": [8.7, 1.27, 6.96], "Si92": [7.29, 1.24, 2.34], "Si93": [7.84, 2.89, 4.58], "Si94": [0.51, 8.15, 11.15], "Si95": [2.66, 1.13, 6.41], "Si96": [5.55, 4.38, 11.16], "Si97": [5.65, 4.84, 5.11], "Si98": [9.23, 7.66, 5.71], "Si99": [9.9, 10.86, 2.62], "Si100": [9.46, 4.92, 11.15], "Si101": [11.31, 9.56, 4.89], "Si102": [1.93, 7.63, 8.61], "Si103": [4.38, 3.44, 7.26], "Si104": [5.5, 5.56, 2.29], "Si105": [2.92, 10.8, 1.99], "Si106": [3.04, 4.97, 9.63], "Si107": [1.69, 7.47, 5.45], "Al108": [10.5, 10.73, 8.84]}}, "gap_in_hse06_ev": 5.92, "gap_in_r2scan_ev": 4.71, "levels": [{"charges": "0/−1", "above_valence_edge_in_hse06_ev": 1.67, "below_conduction_edge_in_hse06_ev": 4.25, "above_valence_edge_in_r2scan_ev": 0.9, "notes_on_hse06": ["Here the spin changes on the atoms beside the Al, and hardly on the Al itself."]}], "vertical_levels": [{"from_charge": "0", "to_charge": "−1", "above_valence_edge_in_hse06_ev": 3.84, "below_conduction_edge_in_hse06_ev": 2.08}, {"from_charge": "−1", "to_charge": "0", "above_valence_edge_in_hse06_ev": -0.01, "below_conduction_edge_in_hse06_ev": 5.93, "notes_on_hse06": ["Here it lies within the valence band."]}], "states_in_hse06": [{"charge": "0", "unpaired_electrons": 1, "carriers": "on or beside the defect", "lowest_of_the_charges_tried_at_fermi_levels": "below 1.67 eV", "formation_energy_in_r2scan_ev": 1.18, "bonds_of_the_added_Al": "O at 1.75, O at 1.77, O at 1.79, O at 1.82 Å", "atoms_with_most_spin": [{"atom": "O23", "spin": 0.69, "from_the_added_atom_angstrom": 1.8, "bonds": "Al at 1.75, Hf at 2.13 Å"}, {"atom": "O38", "spin": 0.3, "from_the_added_atom_angstrom": 2.7, "bonds": "Si at 1.65, Hf at 1.99 Å"}], "other_minima": [{"uncorrected_energy_over_this_in_hse06_ev": 0.25, "unpaired_electrons": 1, "carriers": "some trapped elsewhere in the film"}, {"uncorrected_energy_over_this_in_hse06_ev": 0.25, "unpaired_electrons": 1, "carriers": "some trapped elsewhere in the film"}, {"uncorrected_energy_over_this_in_hse06_ev": 0.64, "unpaired_electrons": 1}], "unpaired_electrons_tried_in_either_method": [1], "starts": {"HSE06": 5, "r²SCAN": 15}, "largest_force_ev_per_angstrom": 0.017, "relaxed_positions_of_atoms_that_moved_over_0.15_angstrom": {"Hf1": [8.96, 1.25, 11.21], "Hf2": [3.39, 7.92, 1.16], "Hf3": [5.32, 10.3, 0.11], "Hf4": [7.65, 10.19, 9.03], "Hf5": [11.57, 1.82, 5.06], "Hf8": [4.86, 8.65, 9.23], "Hf9": [7.69, 6.51, 8.88], "Hf11": [6.98, 8.54, 2.83], "Hf15": [2.42, 10.83, 9.82], "Hf16": [9.08, 8.31, 11.32], "O20": [2.87, 6.43, 8.87], "O21": [10.7, 1.14, 10.2], "O22": [10.43, 1.3, 3.28], "O23": [12.59, 10.69, 8.58], "O24": [5.89, 7.16, 8.22], "O25": [8.51, 8.3, 9.3], "O27": [1.29, 5.78, 5.14], "O30": [1.4, 7.64, 7.0], "O31": [10.31, 8.81, 5.79], "O32": [9.9, 6.4, 4.77], "O34": [8.48, 4.82, 8.32], "O35": [10.76, 3.41, 6.12], "O36": [6.54, 6.69, 2.66], "O38": [2.19, 0.96, 8.18], "O39": [5.91, 6.41, 5.48], "O40": [10.99, 8.17, 11.59], "O41": [10.63, 1.02, 6.92], "O42": [5.31, 9.09, 1.77], "O43": [1.46, 1.88, 5.8], "O44": [6.42, 9.27, 10.46], "O45": [6.43, 0.65, 1.06], "O46": [4.11, 5.16, 10.78], "O47": [11.43, 2.57, 0.63], "O48": [8.8, 6.25, 10.8], "O50": [8.34, -0.08, 7.37], "O51": [1.21, 0.5, 2.06], "O52": [11.6, 3.61, 3.74], "O53": [8.2, 8.51, 1.31], "O54": [8.48, 1.79, 5.48], "O55": [8.9, 2.45, 8.05], "O56": [6.08, 9.56, 7.77], "O57": [8.59, 2.03, 1.42], "O58": [3.1, 10.6, 6.0], "O61": [3.4, 10.82, 0.61], "O62": [10.54, 9.54, 3.28], "O63": [11.99, 10.8, 5.0], "O65": [8.9, 10.25, 10.73], "O68": [8.3, 7.31, 6.87], "O70": [4.21, 8.35, 11.16], "O76": [4.41, 10.68, 9.91], "O78": [10.34, 10.97, 1.03], "O79": [7.49, 1.17, 9.83], "O82": [6.82, 2.02, 3.45], "O88": [0.6, 8.18, 4.54], "O89": [1.42, 1.44, 10.84], "Si91": [9.0, 1.29, 6.93], "Si92": [7.4, 1.2, 2.2], "Si95": [2.62, 1.09, 6.59], "Si98": [9.23, 7.63, 5.53], "Si101": [11.38, 9.38, 4.69], "Si105": [2.79, 10.85, 2.12], "Si107": [1.67, 7.32, 5.42], "Al108": [11.52, 12.06, 8.5]}}, {"charge": "−1", "unpaired_electrons": 0, "lowest_of_the_charges_tried_at_fermi_levels": "above 1.67 eV", "formation_energy_in_r2scan_ev": 2.08, "correction_included_in_hse06_ev": 0.15, "bonds_of_the_added_Al": "O at 1.68, O at 1.80, O at 1.81, O at 1.85 Å", "other_minima": [{"uncorrected_energy_over_this_in_hse06_ev": 0.1, "unpaired_electrons": 0}, {"uncorrected_energy_over_this_in_hse06_ev": 0.16, "unpaired_electrons": 0}], "unpaired_electrons_tried_in_either_method": [0], "starts": {"HSE06": 3, "r²SCAN": 11}, "largest_force_ev_per_angstrom": 0.016, "relaxed_positions_of_atoms_that_moved_over_0.15_angstrom": {"Hf1": [8.98, 1.22, 11.21], "Hf2": [3.39, 7.97, 1.19], "Hf3": [5.29, 10.3, 0.11], "Hf4": [7.65, 10.17, 9.05], "Hf5": [11.59, 1.79, 5.08], "Hf6": [3.76, 9.66, 4.55], "Hf8": [4.83, 8.66, 9.26], "Hf9": [7.68, 6.49, 8.88], "Hf10": [10.28, 3.25, 2.3], "Hf11": [7.0, 8.54, 2.83], "Hf15": [2.31, 10.87, 9.55], "Hf16": [9.09, 8.29, 11.32], "Hf17": [0.23, 0.48, 0.44], "O20": [2.86, 6.39, 8.86], "O21": [10.69, 1.19, 10.21], "O22": [10.44, 1.28, 3.3], "O23": [12.52, 10.66, 8.59], "O24": [5.91, 7.17, 8.2], "O25": [8.51, 8.27, 9.3], "O27": [1.29, 5.76, 5.15], "O30": [1.31, 7.58, 7.03], "O31": [10.34, 8.81, 5.79], "O32": [9.91, 6.4, 4.77], "O34": [8.46, 4.79, 8.31], "O35": [10.71, 3.39, 6.08], "O38": [2.59, 1.2, 8.2], "O40": [10.99, 8.12, 11.61], "O41": [10.57, 0.97, 6.86], "O42": [5.35, 9.09, 1.78], "O43": [1.44, 1.87, 5.88], "O44": [6.43, 9.26, 10.48], "O45": [6.46, 0.65, 1.03], "O46": [4.07, 5.09, 10.76], "O47": [11.46, 2.54, 0.63], "O48": [8.79, 6.21, 10.8], "O50": [8.3, -0.12, 7.36], "O51": [1.21, 0.49, 2.12], "O52": [11.63, 3.59, 3.73], "O53": [8.24, 8.5, 1.32], "O54": [8.41, 1.76, 5.46], "O55": [8.87, 2.42, 8.02], "O56": [6.07, 9.57, 7.8], "O57": [8.62, 2.02, 1.42], "O58": [3.16, 10.66, 6.09], "O61": [3.44, 10.79, 0.75], "O62": [10.56, 9.53, 3.28], "O63": [12.06, 10.78, 4.97], "O64": [4.0, 2.16, 6.34], "O65": [8.93, 10.23, 10.73], "O67": [5.91, 3.12, 7.8], "O68": [8.33, 7.32, 6.87], "O69": [1.67, 4.42, 10.25], "O70": [4.23, 8.29, 11.19], "O71": [11.82, 2.74, 8.57], "O72": [3.58, 0.42, 3.45], "O76": [4.35, 10.59, 9.96], "O77": [4.48, 4.64, 6.13], "O78": [10.38, 10.96, 1.04], "O79": [7.5, 1.14, 9.83], "O81": [2.84, 8.91, 8.73], "O82": [6.82, 2.04, 3.4], "O83": [2.7, 9.23, 2.69], "O87": [6.89, 3.94, 5.33], "O88": [0.61, 8.14, 4.54], "O89": [1.43, 1.39, 10.83], "Si91": [8.95, 1.26, 6.89], "Si92": [7.41, 1.2, 2.18], "Si95": [2.73, 1.2, 6.6], "Si98": [9.25, 7.65, 5.53], "Si100": [9.48, 4.77, 11.19], "Si101": [11.41, 9.36, 4.69], "Si105": [2.79, 10.84, 2.23], "Si107": [1.65, 7.29, 5.46], "Al108": [11.46, 11.96, 8.46]}}]}